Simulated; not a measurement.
{"formula": "Ho2Cr2C3", "space_group": "C2/m", "property": "magnetic moments under pressure", "method": {"name": "r²SCAN, from cells of slightly less and more volume with the shape and atoms relaxed, at 0 K", "program": "our DFT code", "known_error": "In our tests of r²SCAN on three strongly magnetic metals, the net moment's fall with pressure was within 12% of the measured one in two of them, but three times too small in YFe₂, and in 29 crystals whose d ln m/d ln V was 1 or more, another meta-GGA found no magnetic order in half, and typically differed by a factor of two in the rest; none of those tests used our PAW files with 4f in the core."}, "notes": ["The remaining notes are on the crystal's structure and ground state.", "Ho is calculated as trivalent, with its 4f electrons held in the core, so their moment and levels are left out. Its PAW file is pslibrary's, regenerated with an added f projector that was set by agreement with VASP.", "r²SCAN can give a metal moments that are too large, or that the real one lacks, and can choose the wrong order."], "structure": {"cell": {"a": 10.382, "b": 3.369, "c": 5.51, "beta": 105.88}, "sites": [["Ho", "4i", 0.3937, 0, 0.6832], ["Cr", "4i", 0.1559, 0, 0.8886], ["C", "2a", 0, 0, 0], ["C", "4i", 0.2857, 0, 0.2305]], "relaxed_in": "r²SCAN", "starting_structure": "a calculated one from the Materials Project"}, "values": {"log_moment_slope_with_log_volume": 4.71, "hydrostatic_bulk_modulus_GPa": 160}, "ground_state": {"method": "r²SCAN", "program": "our DFT code", "energy_above_hull_meV_per_atom": 0, "magnetic_order_without_4f_moments": "antiferromagnetic"}, "notes_on_the_results": {"notes": ["With 2% less and more volume (steps of 0.02 in ln V), and the shape and atoms relaxed, in the same magnetic order, the pressure changes by +3.34 and −3.05 GPa, which is a bulk modulus of 160 GPa. Each 1% of volume changes a by 0.36%, b by 0.36% and c by 0.29%, and the angles too.", "The integral of the spin density's size, which is 0.33 μB per atom, changes by −9.37% when squeezed and by +9.45% when stretched, so d ln m/d ln V is 4.71."]}, "run_times": {"this_property": ["Our DFT code, r²SCAN relaxation in a fixed cell, 7 runs (14 atoms, 486 k-points, spin-polarised): from 38 s (2 steps) to 2.0 min (4 steps) on 16 vCPUs (AMD EPYC), summing to 8.1 min."]}}